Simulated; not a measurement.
{"formula": "IrAs2", "space_group": "P2_1/c", "property": "each d shell's own U and V, and the gap and moments with them", "method": {"name": "linear response for U and V in r²SCAN, starting from the crystal as relaxed in r²SCAN", "program": "dft", "settings": {"element": "Ir"}, "run_in": "r²SCAN+U+V", "as_run": ["The DFT code calculated U and V by linear response in r²SCAN, without spin and with no atom moved, and repeated that until they were self-consistent."], "by_quantity": ["band gap: r²SCAN with its own U and V"], "in_general": "U, the repulsion within a d shell, and V, that with the ligands' p shells, come from their occupations' response to shifted levels, self-consistently in r²SCAN, on the ground state's structure and magnetic order. A U belongs to its functional and orbitals, here the 2+ ions'. Gaps missed measured ones by 0.4 eV on average in chlorides, bromides and chalcogenides, and 1 in oxides. MnF₂'s is over 3 eV too narrow. The DFT code calculates the states, their responses and each U and V. Our own scripts take means, gaps and orbitals' shares from its outputs, and the middle of any V that it gives only as a range.", "caveats": ["U and V are calculated, but the orbitals on which they act were chosen here partly for giving gaps nearer to some measured ones, perhaps including this crystal's."]}, "notes": ["The DFT code calculated U and V by linear response in r²SCAN, without spin and with no atom moved, and repeated that until they were self-consistent."], "structure": {"cell": {"a": 6.09, "b": 6.097, "c": 6.189, "beta": 112.89}, "sites": [["Ir", "4e", 0.2275, 0.0004, 0.2085], ["As", "4e", 0.1616, 0.1291, 0.8161], ["As", "4e", 0.3456, 0.6256, 0.1265]], "relaxed_in": "r²SCAN", "starting_structure": "a measured one from the Crystallography Open Database"}, "values": {"mean_U_by_linear_response_in_r²SCAN_in_eV": 5.01, "mean_V_to_the_ligands_by_linear_response_in_r²SCAN_in_eV": 0.46, "band_gap_by_r²SCAN+U+V_in_eV": 0.64, "band_gap_by_r²SCAN+U_with_its_own_U_and_no_V_in_eV": 0.52, "largest_moment_of_an_atom_by_r²SCAN+U+V_in_μB": 0}, "notes_on_the_results": {"notes": ["U: Ir 5.01 eV. V: Ir–As 0.50 eV at 2.43 Å and 0.41 eV at 2.52 Å, with 0.47 eV at lengths between.", "Raising the d levels of one Ir atom drives electrons out of its shell at 0.398 per eV with the potential held, and at 0.141 once the other electrons have responded. U is roughly the difference of those two rates' reciprocals.", "Occupations of the natural d orbitals, out of 1: Ir, 7.88 electrons, 0.92 × 2, 0.84, 0.64, 0.62 of each spin.", "Band gap: U and V give 0.64 eV, the same U alone gives 0.52 eV, and plain r²SCAN gives 0.90 eV. A U lowers any orbital that bonding has more than half filled, even a formally empty one, and so can narrow a gap.", "Within 0.3 eV of the k-mesh's band edges, the valence band is 81% As p and 10% Ir d, and the conduction band 51% As p and 42% Ir d. Here d is counted on the 2+ ions' orbitals."]}, "run_times": {"this_calculation": ["r²SCAN+U+V self-consistent Hubbard parameters by DFPT with ground states and bands (12 atoms, 2×2×2 k-mesh, 4-point q-mesh): 4.2 min on 16 vCPUs (Intel Xeon)."]}}